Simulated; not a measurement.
{"formula": "Mg3Rh4Al", "space_group": "R-3m", "property": "relaxed structure and formation energy", "method": {"name": "r²SCAN", "program": "dft", "known_error": "On alloys and other crystals with few anions or none in our tests, it missed measured formation enthalpies by 0.05 eV per atom and volumes by 1.5% on average. Its competing phases and elements may have used any of our builds. Put on one zero, their energies agreed within 0.13 meV per atom in nine of ten, but about one magnetic run in fifty ended in another state."}, "notes": ["A learned potential took the relaxation's first steps, and DFT finished it. No distortion of lower symmetry was looked for, except any that an order of spins or orbitals brings, so the crystal may be unstable against one.", "The hull is built from a list of measured and predicted phases of these elements, in the same method. Most of those were relaxed by a learned potential and then loosely by DFT, which in a few left the potential's cell as it was.", "In our tests the cohesive energies of 22 transition metals missed by 0.4 eV per atom on average, and a compound carries its elements' errors in proportion.", "The states at the Fermi level are averaged over about 0.1 eV.", "A label such as Mg1 counts that element's sites, in the structure's order.", "The formation energy is relative to hcp Mg, fcc Rh and fcc Al."], "values": {"formation_energy_eV_per_atom": -0.682, "energy_above_hull_meV_per_atom": 0, "cohesive_energy_eV_per_atom": 4.49, "band_gap_eV": 0.0, "states_at_fermi_level_per_eV_per_atom": 0.39, "unenhanced_sommerfeld_coefficient_mJ_per_K2_per_mol_of_atoms": 0.92, "density_g_per_cm3": 7.44, "volume_Å3_per_atom": 14.26, "magnetic_order": "none", "dimensions_of_bonding": 3, "is_polar": false, "nearest_neighbours_Å": {"Rh–Al": 2.57, "Mg–Rh": 2.61}, "neighbours": {"Mg1": "8 Rh (6 at 2.67 and 2 at 2.71 Å) and 6 Mg at 3.04 Å", "Mg2": "8 Rh (4 at 2.61, 3 at 2.68 and 1 at 2.70 Å), 3 Mg at 3.04 Å and 3 Al at 3.07 Å", "Rh1": "5 Mg (1 at 2.61, 3 at 2.68 and 1 at 2.71 Å), 3 Al at 2.62 Å and 6 Rh (3 at 2.98 and 3 at 3.05 Å)", "Rh2": "1 Al at 2.57 Å, 7 Mg (3 at 2.61, 3 at 2.67 and 1 at 2.70 Å) and 3 Rh at 3.05 Å", "Al": "8 Rh (2 at 2.57 and 6 at 2.62 Å) and 6 Mg at 3.07 Å"}, "lowest_mixture_of_other_formulas": [{"formula": "Mg5Rh6Al", "space_group": "Immm", "share_of_atoms": 0.75, "formation_energy_eV_per_atom": -0.611, "structure_is_from": "Alexandria"}, {"formula": "MgRh2Al", "space_group": "Fm-3m", "share_of_atoms": 0.25, "formation_energy_eV_per_atom": -0.892, "structure_is_from": "the Materials Project"}], "energy_above_that_mixture_meV_per_atom": -1}, "structure": {"cell": {"a": 4.32, "c": 21.178}, "sites": [["Mg", "3a", 0, 0, 0], ["Mg", "6c", 0, 0, 0.2511], ["Rh", "6c", 0, 0, 0.128], ["Rh", "6c", 0, 0, 0.3785], ["Al", "3b", 0, 0, 0.5]], "relaxed_in": "r²SCAN", "before_relaxation": {"source": "a guess, made by putting other elements into another crystal's structure, and relaxing or resizing it with learned potentials", "space_group": "R-3m", "cell": {"a": 4.317, "c": 21.168}, "sites": [["Mg", "3a", 0, 0, 0], ["Mg", "6c", 0, 0, 0.2513], ["Rh", "6c", 0, 0, 0.128], ["Rh", "6c", 0, 0, 0.3783], ["Al", "3b", 0, 0, 0.5]]}}, "notes_on_the_results": {"notes": ["Another structure of this formula, one from Alexandria in space group P4/mmm, lies 8 meV per atom above the crystal.", "The relaxed crystal is itself among the listed phases, one built by analogy with a form of Sc₃Rh₄Al.", "No lower state came from starting with parallel spins."]}, "run_times": {"relaxation_and_ground_state": ["The learned potential PET-MAD, first guess at the structure, which DFT may not use (8 atoms): 13 s on 4 vCPUs (AMD EPYC).", "r²SCAN single point, 4 runs (8 atoms): from 8 s (256 k-points, light settings) to 28 s (108 k-points, spin-polarised) on 4 vCPUs, summing to 56 s.", "r²SCAN single point (8 atoms, 256 k-points, spin-polarised, light settings): 3 s on 16 vCPUs (AMD EPYC).", "r²SCAN relaxation (8 atoms, 392 k-points, 6 steps): 21 s on 4 vCPUs (Intel Xeon Platinum 8375C).", "r²SCAN single point with band energies (8 atoms, 500 k-points, bands at 213 k-points): 23 s on 4 vCPUs (Intel Xeon Platinum 8488C).", "Together these used 8.3 vCPU-minutes."]}}